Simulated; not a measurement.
{"formula": "La4C5", "space_group": "Pbam", "property": "band gap", "method": {"name": "HSE06, without phonons or spin–orbit coupling", "program": "dft", "known_error": "In our tests HSE06 closed several narrow gaps, of up to 0.3 eV, and an optical one of 0.75 eV. A zero can also be false where the real crystal has a lower symmetry."}, "structure": {"cell": {"a": 7.048, "b": 12.71, "c": 3.987}, "sites": [["La", "4g", 0.1119, 0.1979, 0], ["La", "4h", 0.2495, 0.9598, 0.5], ["C", "2a", 0, 0, 0], ["C", "4h", 0.0954, 0.6653, 0.5], ["C", "4h", 0.1371, 0.7656, 0.5]], "relaxed_in": "r²SCAN", "starting_structure": "a guess, made by putting other elements into another crystal's structure, and relaxing or resizing it with learned potentials"}, "values": {"band_gap_eV": 0.0}, "ground_state": {"method": "r²SCAN", "program": "dft", "energy_above_hull_meV_per_atom": 4, "band_gap_eV": 0.0, "magnetic_order": "none"}, "run_times": {"this_property": ["HSE06 single point with band energies (18 atoms, 48 k-points, bands at 8 k-points): 45 s on 16 vCPUs (AMD EPYC)."]}}